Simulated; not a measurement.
{"film": "amorphous In–Zn oxide (In:Zn = 1:1)", "defect": "one H in an oxygen vacancy", "series": "Single H atoms in oxygen vacancies in amorphous In–Zn oxide (In:Zn = 1:1), from site to site", "method": "Plane-wave PAW DFT in our DFT code, at the one k-point (¼, ¼, ¼) and at the film's own fixed lattice. r²SCAN found the structures, with the middle of a smooth cutoff at 330 eV in the searches and then at 540 eV. HSE06, DD-PBE0 and HISS are single points at those structures, at 510 eV. DD-PBE0 has 1/ε∞ = 0.248 of exact exchange, by the film's calculated ε∞, and HISS is a double range-separated hybrid. An even number of electrons was relaxed without spin, and then tested for a lower magnetic state in r²SCAN, but in the hybrids only at saddles with a narrow gap. \"HSE06, relaxed\" is no single point, but has each structure converged again in HSE06. At each charge DFT relaxed starting structures about the site, and for a full shell that stayed there a learned potential proposed more. The lowest form at the site was taken, which needn't be the lowest in the cell. Where hops were searched, it then settled, step by step, into any lower minimum that it reaches with its electrons kept, either over less than 0.2 eV or, if that minimum is no hop away, by a way no higher than its lowest hop. Values are for the settled form unless they say otherwise. Only forms with the H on metal were searched, and a hydroxyl beside trapped electrons may lie lower. Further electrons count as the defect's if a metal within 4.2 Å of the H has a good share of them, so their trap may be a new bond beside it. Some starts at −1 moved metals or an O by 1 to 3 Å to make room for one, and how fast such a form arises is unknown. The learned potential followed up only the first round of those starts, and only where that gave a new or lower form. A formation energy has the Fermi level at the conduction edge, counts O from ½O₂ and H from ½H₂ at rest, and has Kumagai and Oba's correction for a charge's images. A level (q/q′) is the Fermi level at which those charges tie. Levels are counted from the same method's conduction edge in the perfect cell, with its atoms at rest, so a negative one is in the gap and a positive one in the band. That edge is at Γ, from a 2×2×2 mesh. Electrons that spread over more than a quarter of the atoms are the band's, and give no value. Atoms' shares and charges, lengths and harmonic wavenumbers are r²SCAN's. A free energy adds the ideal gas and three modes for each atom that comes or goes, and no other change in the film's vibrations or edges. To see whether the glass itself had relaxed, each full shell's form was undone, with any missing O put back in the best of up to 25 holes. A form one hop away wasn't, and may include such a gain. It's the end of one of the lowest few hops, and others may end lower. In, Ga and Zn count as bonded to O within 2.65, 2.35 and 2.5 Å, and to H within 2.45, 2.2 and 2.25. A bond to O is broken or made if it passes that by 0.15 Å on both sides. Coordinates are in Å from the O, the vacant site, the H or the middle of two H.", "film's_making": "The film is modelled by 7 cubic, periodic and stoichiometric cells of 162 atoms, with no surface and no hydrogen of their own. A learned potential cooled each from a melt, at 10 K/ps from 1,900 to 700 K, at no pressure. 5 more of this film's cells were dropped for beginning to crystallise. r²SCAN relaxed the cells to zero pressure, though a cube keeps a shear stress of about 1 GPa, and aged them: it put a vacancy (neutral, and +2) or a proton at each O, or a hydride beside each metal atom, relaxed, undid that and relaxed again, and kept any form that was over 0.04 eV lower with no O–O or metal–metal bond. A wider search can still find lower ones. A sputtered or ALD film isn't made so, and its structure may differ.", "known_errors": "At 34 sites r²SCAN's search was repeated with twice the effort and another seed. Of their 60 forms, 49 kept their energy within 0.05 eV. Seven came out lower, by up to 0.4 eV (about 30% of r²SCAN's gap), and four higher, by up to 0.75. Forms in five compositions were relaxed again in cells eight times as large, in r²SCAN at the lower cutoff and with no new search. Some bare vacancies then gave their electrons to the band, and fell by 0.4 to 1.5 eV (30% of r²SCAN's gap or more), so the small cell can hold forms that a film wouldn't. They were all three neutral ones whose filled level lay within 0.3 eV of the conduction edge, three of 13 from there to 0.7, and seven of nine at +1 within 0.6, but none of 13 deeper forms. With electrons kept at the defect, 39 levels moved by 0.05 eV (root mean square; 4% of that gap), and 81 formation energies by 0.06, but 20 others, in which more than five atoms move over 0.5 Å, by 0.18 (15%). At the same structures, 16 r²SCAN levels differed in VASP by 0.04 eV, and 40 formation energies by 0.07 (root mean squares; 3 and 5% of the gap). From each method's conduction edge, 29 levels lay on average 0.57 eV higher in r²SCAN than in the RPA with G₀W₀'s edge, and 0.40 higher in HSE06 (19 and 14% of G₀W₀'s gap). DD-PBE0's and HISS's differed from the RPA's by 2 and 5% of it (root mean squares), though their gaps are 17% wider. Those tests were made before starts that rearrange the film were added at −1. With about twice the starts, that form's energy then stayed within 0.05 eV at 11 of 16 sites, fell at two, by up to 0.7 eV (about half of r²SCAN's gap), and rose at three, by up to 0.5. In cells eight times as large, 20 forms with two electrons trapped beside one H were relaxed again too. Five of the nine whose filled level lay over r²SCAN's conduction edge or within 0.3 eV of it gave them to the band, but none of 11 deeper ones. With their electrons kept, their levels moved by 0.05 eV (root mean square; 3% of r²SCAN's gap). ", "lab_check": "We found no measured thermodynamic level or formation energy of this defect in an amorphous film, so those and their trends with composition are unchecked. In crystalline ZnO, r²SCAN makes H on an O site a shallow donor, as is observed. Five of hydrogen's harmonic wavenumbers in crystalline ZnO and In₂O₃ were 5.3% from measured ones in r²SCAN (root mean square, with the stretches' anharmonicity taken out), which just misses our bar of 5%. This defect's two were 8% low and 5% high. HSE06's gap of amorphous InGaZnO₄ is 21% under measured ones, and DD-PBE0's and HISS's are 8 to 9% over.", "cell": {"atoms": "In36 Zn36 O90", "side_Å": 12.81, "film's_density_g/cm³": 6.32}, "site": "cell 7, site 147 (InZn2), an O that was chosen at random, apart from its cell's others", "that_O_in_the_perfect_film": {"its_metals_(and_how_many_O_each_has)": "Zn at 1.86 Å (4 O), Zn at 1.88 Å (4 O), In at 2.07 Å (5 O)", "Bader_charge_e": -1.27, "electron's_potential_energy_over_the_mean_at_O_eV": -0.01, "atoms_within_3.5_Å_xyz": "O 0.00 0.00 0.00; Zn 0.51 -1.56 -0.86; Zn -1.75 0.69 -0.10; In 1.63 0.95 0.85; O 0.46 1.60 2.50; O 2.25 -2.08 -0.03; O -1.61 2.47 -1.07; O 1.29 -1.04 2.81; O 1.81 2.76 -0.26; O -0.78 -2.83 -1.55; O -3.01 0.06 -1.51; Zn -0.46 -1.83 2.80; O 1.40 -1.62 -2.68; Zn -1.53 1.45 2.71; O 3.39 0.41 -0.72"}, "cell's_gap_eV": {"r²SCAN": 0.79, "HSE06": 1.88, "DD-PBE0": 2.55, "HISS": 2.76, "HSE06, relaxed": 1.96}, "calculated_static_permittivity_in_the_correction": 14.6, "charges": [{"charge": "+1", "starting_structures": "27", "hydrogen_is": "H on metal", "hydrogen": [{"nearest_O_Å": 2.99, "its_metals": "Zn at 1.68 Å (3 O), Zn at 1.73 Å (3 O), In at 2.42 Å (5 O)", "Bader_charge_e": -0.44}], "from_the_chosen_site_Å": 0.22, "film's_change": {"furthest_move": "O by 0.33 Å", "bonds_made": "1 In–O"}, "atoms_within_3.5_Å_xyz": "H 0.00 0.00 0.00; Zn 0.63 -1.36 -0.76; Zn -1.57 0.72 -0.11; In 1.95 1.04 0.99; O -1.34 2.47 -1.01; O 2.34 -1.95 0.03; O 0.62 1.71 2.46; O 1.45 -0.78 2.58; O -0.58 -2.70 -1.43; O -2.81 0.13 -1.50; O 1.51 -1.44 -2.55; Zn -0.24 -1.72 2.82; O -2.70 1.48 1.27; Zn -2.33 -1.70 -1.75; O 1.99 2.81 -0.18; Zn -1.37 1.55 2.77", "H's_wavenumbers_cm⁻¹": [1457, 860, 492], "formation_energy_eV": {"r²SCAN": 2.85, "HSE06": 2.91, "DD-PBE0": 3.21, "HISS": 3.57, "HSE06, relaxed": 2.94}, "of_which_the_images'_correction_in_r²SCAN_eV": 0.11, "a_lower_form_one_hop_away": {"hop": "from H on metal to a hydroxyl", "barrier_in_r²SCAN_eV": 0.93, "formation_energy_eV": {"r²SCAN": 2.24, "HSE06": 2.12, "DD-PBE0": 2.42, "HISS": 2.82, "HSE06, relaxed": 2.15}}, "to_add_for_a_free_energy_eV": {"for its O, against 0.2 bar of O₂": {"100 °C": -0.38}, "for its H, against 0.05 bar of H₂": {"100 °C": 0.29, "250 °C": 0.4}, "note": "Those two gases can't be in equilibrium together. In H₂, water sets a far lower potential for O, which wasn't calculated."}}, {"charge": "0", "starting_structures": "12, of which 10 gave electrons to the conduction band", "hydrogen_is": "H on metal", "hydrogen": [{"nearest_O_Å": 2.903, "its_metals": "Zn at 1.64 Å (3 O), In at 1.91 Å (4 O)", "Bader_charge_e": -0.43}], "trapped_electrons": {"of_the_highest_filled_level": "In with 3 O has 21% (and gains 0.51 e), Zn with 3 O has 14% (and gains 0.24 e)", "closest_of_those_metals": "In–Zn at 2.88 Å, against 4.96 in the perfect film"}, "from_the_chosen_site_Å": 0.42, "film's_change": {"furthest_move": "In by 2.25 Å", "move_over_0.5_Å": "2 In, 3 Zn and 3 O", "bonds_broken": "5 In–O and 4 Zn–O", "bonds_made": "2 In–O and 3 Zn–O"}, "trapped_electrons'_Kohn–Sham_level_eV": {"r²SCAN": -0.31, "HSE06": -0.95, "DD-PBE0": -1.6, "HISS": -1.58, "HSE06, relaxed": -0.87}, "formation_energy_eV": {"r²SCAN": 6.14, "HSE06": 6.01, "DD-PBE0": 6.02, "HISS": 6.34, "HSE06, relaxed": 5.99}}, {"charge": "−1", "starting_structures": "110, of which 77 gave electrons to the conduction band and 3 went to another place or bonding", "hydrogen_is": "H on metal", "hydrogen": [{"nearest_O_Å": 2.561, "its_metals": "Zn at 1.59 Å (3 O), Zn at 1.89 Å (3 O)", "Bader_charge_e": -0.42}], "trapped_electrons": {"of_the_highest_filled_level": "In with 3 O has 23% (and gains 0.77 e), Zn with 3 O has 11% (and gains 0.28 e)", "closest_of_those_metals": "In–Zn at 2.69 Å, against 3.24 in the perfect film"}, "from_the_chosen_site_Å": 1.43, "film's_change": {"furthest_move": "O by 0.59 Å", "move_over_0.5_Å": "1 O", "bonds_broken": "2 In–O"}, "atoms_within_3.5_Å_xyz": "H 0.00 0.00 0.00; Zn -0.76 1.34 -0.41; Zn 1.57 -0.38 -0.99; O 0.38 -1.88 -1.70; Zn -1.38 -0.92 -2.06; Zn 0.61 -1.03 2.56; O -1.96 0.90 -1.95; O -0.25 -2.56 1.52; O -2.17 -2.07 -0.51; O -1.84 2.26 0.94; O -0.56 0.45 3.01; In 2.63 1.74 0.30; Zn -0.43 2.27 2.37; O -0.38 3.12 -1.31; In -0.23 -3.41 -0.38", "H's_wavenumbers_cm⁻¹": [1568, 682, 601], "trapped_electrons'_Kohn–Sham_level_eV": {"r²SCAN": 0.41, "HSE06": 0.0, "DD-PBE0": -0.62, "HISS": -0.38, "HSE06, relaxed": -0.27}, "formation_energy_eV": {"r²SCAN": 4.55, "HSE06": 4.24, "DD-PBE0": 3.96, "HISS": 4.29, "HSE06, relaxed": 4.16}, "of_which_the_images'_correction_in_r²SCAN_eV": 0.08, "to_add_for_a_free_energy_eV": {"for its O, against 0.2 bar of O₂": {"100 °C": -0.38}, "for its H, against 0.05 bar of H₂": {"100 °C": 0.29}, "note": "Those two gases can't be in equilibrium together. In H₂, water sets a far lower potential for O, which wasn't calculated."}}], "level_(+1/−1)_from_the_conduction_edge_eV": {"r²SCAN": 0.85, "HSE06": 0.66, "DD-PBE0": 0.38, "HISS": 0.36, "HSE06, relaxed": 0.61}, "that_level_with_the_lower_forms_one_hop_away_eV": {"r²SCAN": 1.15, "HSE06": 1.06, "DD-PBE0": 0.77, "HISS": 0.74, "HSE06, relaxed": 1.0}, "stable_charge_at_the_conduction_edge,_before_any_hop": {"r²SCAN": "+1", "HSE06": "+1", "DD-PBE0": "+1", "HISS": "+1", "HSE06, relaxed": "+1"}, "those_methods_agree_on_it": true, "formation_energy_of_this_site's_vacancy_with_no_H,_before_any_settling_elsewhere,_by_charge_eV": {"+2": {"r²SCAN": 3.7, "HSE06": 3.96, "DD-PBE0": 4.56, "HISS": 5.25, "HSE06, relaxed": 4.02}, "0": {"r²SCAN": 3.31, "HSE06": 3.14, "DD-PBE0": 3.14, "HISS": 3.54, "HSE06, relaxed": 3.11}}, "energy_of_filling_it_from_H₂,_for_each_H,_with_electrons_at_the_conduction_edge_eV": {"from charge 0 to +1": {"r²SCAN": -0.46, "HSE06": -0.23, "DD-PBE0": 0.07, "HISS": 0.03, "HSE06, relaxed": -0.17}, "from charge +2 to +1": {"r²SCAN": -0.85, "HSE06": -1.05, "DD-PBE0": -1.35, "HISS": -1.69, "HSE06, relaxed": -1.08}}, "notes": ["At charge 0, in r²SCAN, the highest filled level lies over the conduction edge or within 0.6 eV of it, so in a larger cell the band may take its electrons.", "At charge 0, the program warns of unconfirmed_state in HSE06, DD-PBE0, HISS and relaxed HSE06.", "At charge 0, the form given is a separate and much higher structure, and not the lowest charge's form with one electron fewer, so no level is taken from it.", "At charge −1, in r²SCAN, HSE06 and relaxed HSE06, the highest filled level lies over the conduction edge or within 0.3 eV of it, so in a larger cell the band may take its electrons."], "note_on_the_runs": "A run of rough relaxations has up to four, with the time of all and the steps of the longest.", "run_times": ["rough r²SCAN relaxations of a search, in our DFT code, 12 runs (162 atoms): 56 to 307 s each on 8 vCPUs (AMD EPYC).", "relaxations with a learned potential, and not DFT, 2 runs (162 atoms): 4 to 6 s each on one shared H100.", "rough r²SCAN relaxations of a search, in our DFT code, 42 runs (162 atoms): 110 to 1,247 s each on 4 vCPUs (AMD EPYC, AMD EPYC 9755, Intel Xeon).", "r²SCAN relaxation and single point, in our DFT code, 4 runs (162 atoms): 137 to 984 s each on 8 vCPUs (AMD EPYC, Intel Xeon).", "single points in HSE06, DD-PBE0, HISS, with the search for lower states, in our DFT code, 3 runs (162 atoms): 39 to 174 s each on one H100.", "HSE06 relaxation and single point, in our DFT code, 3 runs (162 atoms): 25 to 80 s each on one H100.", "single points in HSE06, DD-PBE0, HISS, with the search for lower states, in our DFT code, 2 runs (162 atoms): 60 to 61 s each on one H200.", "HSE06 relaxation and single point, in our DFT code, 2 runs (162 atoms): 21 to 24 s each on one H200.", "r²SCAN force constants by finite differences, in our DFT code, 3 runs (162 atoms): 236 to 269 s each on 8 vCPUs (AMD EPYC, AMD EPYC 9755).", "the molecule O₂ in each method, in our DFT code (2 atoms): 44 s on one H200.", "the molecule H₂ in each method, in our DFT code (2 atoms): 56 s on one H200.", "rough r²SCAN relaxations of a search, in our DFT code (162 atoms): 11 s on one H200.", "r²SCAN relaxation and single point, in our DFT code (162 atoms): 11 s on one H200.", "single points in r²SCAN, HSE06, DD-PBE0, HISS, with the search for lower states, in our DFT code (162 atoms): 129 s on one H200.", "single points in HSE06, with the search for lower states, in our DFT code (162 atoms): 36 s on one H200."]}